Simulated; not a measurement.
{"formula": "Mg2Al3TiS8", "space_group": "R-3m", "property": "lattice thermal conductivity", "of": {"temperature_K": 600}, "method": {"name": "the phonons' Boltzmann equation with three-phonon, four-phonon and isotope scattering but none by spins, and wave-like tunnelling between branches, on forces from r²SCAN", "program": "The DFT code, phono3py 4.13 and FourPhonon 1.3, with our own scripts for the force constants", "known_error": "In our test of r²SCAN near 300 K on 7 crystals with such strongly damped phonons, it was typically a factor of 1.4 from the measured value, and mostly too low. None of those was a metal or a magnet, or held hydrogen."}, "notes": ["The crystal is taken as perfectly ordered, and any mixing of its elements on one kind of site, as in a solid solution, would usually lower the conductivity, and greatly if their masses differ widely.", "The conductivity is a mean over directions, for the perfect lattice as it is at 0 K, whether or not that survives to this temperature.", "The force constants were fitted to the forces in 46 randomly displaced supercells, with Born charges found by perturbation theory with PBEsol+U, on the crystal as relaxed in that, with a U of 4 eV on Ti.", "The strongest bonds set the cubic forces' share, which says little of a loosely held atom.", "The carriers' medians are weighted by the heat that each mode carries, and that of the free path needn't be the product of the other two. These medians follow whichever modes still carry the heat, so more scattering can raise them.", "Branches are counted from the lowest at each wavevector.", "The phonons' mesh has 729 wavevectors, and a listed mode's share of the heat is that of all its equivalent wavevectors together. The modes nearest Γ also stand for the longer waves that the mesh misses, so their shares, and those of the lowest frequencies, depend on the mesh.", "Tunnelling between branches is in the conductivity, and is left out of the shares of the heat and of the medians.", "An element's sites are numbered in the order in which the structure lists them.", "The heat capacity and the diffusivity too are the vibrations' alone.", "Wavevectors q are in the reciprocal axes of the conventional cell.", "The remaining notes are on the crystal's structure and ground state.", "r²SCAN can choose the wrong magnetic order, or give one to a crystal that really has none."], "caution": "Some of these results are doubtful; see the notes after them.", "values": {"conductivity_W_per_m_K": 3.8, "conductivity_by_axis_W_per_m_K": {"a": 3.8, "b": 3.8, "c": 3.7}, "isotopically_pure_conductivity_W_per_m_K": 3.8, "conductivity_in_100_nm_grains_W_per_m_K": 2.9, "conductivity_by_axis_within_one_100_nm_grain_W_per_m_K": {"a": 2.9, "b": 2.9, "c": 2.8}, "frequency_below_which_heat_is_carried_in_100_nm_grains_cm-1": {"50%": 80, "90%": 237}, "percent_of_heat_by_the_lowest_three_branches_in_100_nm_grains": 69, "lattice_thermal_diffusivity_mm2_per_s": 1.8, "isochoric_heat_capacity_MJ_per_m3_K": 2.08, "heat_carriers": {"median_free_path_nm": 25, "median_speed_km_per_s": 3.7, "median_lifetime_ps": 5.5, "percent_of_heat_capacity_that_carries_half_the_heat": 0.7}, "frequency_below_which_heat_is_carried_cm-1": {"50%": 66, "90%": 201}, "percent_of_heat_by_frequency_cm-1": {"0 to 50": 36, "50 to 100": 37, "100 to 150": 9, "150 to 200": 7, "200 to 250": 4, "250 to 300": 3, "over 300": 3}, "percent_of_heat_by_branch": {"1": 22, "2": 31, "3": 24, "4": 1, "5": 2, "6": 2, "7 to 42": 18}, "modes_that_carry_the_most_heat": [{"branch": 3, "at": "q = (1/9, 0, 0)", "equivalent_wavevectors": 6, "frequency_cm-1": 43, "speed_km_per_s": 7.3, "lifetime_ps": 16, "percent_of_heat": 5.9}, {"branch": 2, "at": "q = (1/9, 0, 0)", "equivalent_wavevectors": 6, "frequency_cm-1": 24, "speed_km_per_s": 4.2, "lifetime_ps": 36, "percent_of_heat": 4.4}, {"branch": 3, "at": "q = (0, 0, 1/3)", "equivalent_wavevectors": 2, "frequency_cm-1": 48, "speed_km_per_s": 7.5, "lifetime_ps": 22, "percent_of_heat": 3.3}, {"branch": 1, "at": "q = (1/9, 0, 0)", "equivalent_wavevectors": 6, "frequency_cm-1": 18, "speed_km_per_s": 3.3, "lifetime_ps": 40, "percent_of_heat": 3.0}, {"branch": 3, "at": "q = (1/9, 0, 1/3)", "equivalent_wavevectors": 6, "frequency_cm-1": 62, "speed_km_per_s": 6.9, "lifetime_ps": 9.0, "percent_of_heat": 2.7}, {"branch": 2, "at": "q = (1/9, 0, 1/3)", "equivalent_wavevectors": 6, "frequency_cm-1": 37, "speed_km_per_s": 4.3, "lifetime_ps": 22, "percent_of_heat": 2.6}, {"branch": 1, "at": "q = (0, 1/9, 1/3)", "equivalent_wavevectors": 6, "frequency_cm-1": 35, "speed_km_per_s": 4.5, "lifetime_ps": 20, "percent_of_heat": 2.6}, {"branch": 3, "at": "q = (0, 1/9, 1/3)", "equivalent_wavevectors": 6, "frequency_cm-1": 56, "speed_km_per_s": 6.5, "lifetime_ps": 8.2, "percent_of_heat": 2.2}], "heat_capacity_weighted_anharmonic_linewidth_percent_of_frequency": 4.2, "cubic_forces_at_classical_thermal_displacements_percent_of_harmonic": 25, "four_phonon_percent_of_heat_carrying_phonons_scattering": 8, "tunnelling_percent_of_conductivity": 16}, "structure": {"cell": {"a": 7.232, "c": 17.81}, "sites": [["Mg", "6c", 0, 0, 0.3745], ["Al", "9d", 0.5, 0, 0.5], ["Ti", "3a", 0, 0, 0], ["S", "6c", 0, 0, 0.2376], ["S", "18h", 0.1532, 0.8468, 0.0894]], "relaxed_in": "r²SCAN", "starting_structure": "a calculated one from the Materials Project"}, "ground_state": {"method": "r²SCAN", "program": "dft", "energy_above_hull_meV_per_atom": 48, "magnetic_order": "antiferromagnetic"}, "notes_on_the_results": {"notes": ["The forces are those of the antiferromagnetic state that was calculated, at 0 K. Its spins then have less symmetry than the crystal, so the fit averages the force constants over their domains, and misses the harmonic forces by 3.4%. Heat that the spins carry is left out, and so is their scattering of phonons. That scattering would lower the lattice's part, above all where the spins are disordered. In our test at 300 K, MnF₂, MnO and MnTe, and NiO and Fe₂O₃ with a U, came out at 0.7 to 1.4 times their measured conductivities, but Cr₂O₃ at 3.4 times.", "The conductivity would be 8% higher without four-phonon scattering, and unchanged in the relaxation-time approximation.", "Our own correction for the longest sound waves, which phono3py's mesh samples poorly, gives 11% of the conductivity.", "The grains' walls are taken to scatter every phonon. The conductivity in grains includes 0.60 W/(m K) of tunnelling, which was calculated again with the walls' scattering added to the modes' widths. The values by axis within one grain include tunnelling.", "Tunnelling isn't calculated again for the mean values without four-phonon scattering and with one isotope of each element, but is held at 0.60 W/(m K).", "By the fitted force constants, the lowest optical mode at Γ is 128 cm⁻¹, with 39% of its kinetic energy on S (24% on S2 and 15% on S1), 38% on Ti and 23% on Al; and the lowest mode of the waves that double the cell, at q = (0, 0, 3/2), is 59 cm⁻¹, moving the atoms mostly perpendicular to c, with 66% of its kinetic energy on S (46% on S2 and 20% on S1) and 31% on Al. A mode can be low because its atoms are heavy, so these shares needn't show which atom is held most loosely. But a separate calculation by frozen waves gave 29 cm⁻¹ for the lowest mode of the waves that double the cell. So at least one of the two calculations is off there, and the conductivity may be too.", "At 600 K its phonons are strongly damped. Heat then also shifts their frequencies, which is left out, and can change the value by a third or more.", "A separate calculation of its harmonic spectrum, by frozen waves, found no imaginary mode at its own wavevectors.", "The remaining notes are on the crystal's structure and ground state.", "In its magnetic order, a distortion strains the crystal by up to 0.5% and shifts atoms by up to 0.03 Å, which is averaged out in the structure that is given.", "Without a U, the gap in r²SCAN of a compound with moments on an open d shell can be several times too narrow."]}, "run_times": {"this_property": ["Drawing of randomly displaced supercells: 2 s on 4 vCPUs (AMD EPYC).", "r²SCAN single point, 50 runs (spin-polarised): from 62 s (84 atoms, 4 k-points) to 8.3 min (140 atoms, 12 k-points) on 16 vCPUs (AMD EPYC), summing to 2.3 h.", "PBEsol+U single point, 2 runs (28 atoms, 24 k-points, spin-polarised): 21 to 22 s each on 4 vCPUs (AMD EPYC).", "PBEsol+U single point (28 atoms, 72 k-points, spin-polarised): 16 s on 16 vCPUs (AMD EPYC).", "PBEsol+U search for the lowest filling of the orbitals (28 atoms, 4 k-points, spin-polarised, light settings): 77 s on 4 vCPUs (AMD EPYC).", "PBEsol+U relaxation (28 atoms, 24 k-points, spin-polarised, 5 steps): 15 s on 16 vCPUs (AMD EPYC).", "PBEsol+U single point with band energies, 2 runs (28 atoms, 72 k-points, spin-polarised): 15 s (bands at 5 k-points) and 22 s (bands at 53 k-points) on 16 vCPUs (AMD EPYC).", "PBEsol+U DFPT permittivity and Born charges with their ground state (28 atoms, 36 k-points, further k-points of its own for the field's response, spin-polarised): 2.4 min on 16 vCPUs (AMD EPYC).", "phono3py and FourPhonon, phonon Boltzmann transport with three-phonon scattering and randomly sampled four-phonon processes, after a fit of force constants to given forces (14 atoms, 729 three-phonon q-points): 5.1 min on 16 vCPUs (AMD EPYC).", "Together these used 40 vCPU-hours."]}}